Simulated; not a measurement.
{"step": "HCO* → CO* + H*", "face": "ScSi(010)", "about": "Part of a network of reactions for the thermal atomic layer deposition of ScSi on itself. The slab was cut from the crystal at rev-vdW-DF2's lattice (a = 3.975, b = 9.870, c = 3.658 Å), and is 7.6 Å thick, with its lowest 50% of atoms held and Sc and Si outermost. In rev-vdW-DF2 it had the lowest surface energy of 26 endings of 9 low-index faces that aren't polar, each in its smallest cell, at chemical potentials midway between those of the film's equilibria with its two neighbouring solids. In rev-vdW-DF2's tests of this slab with Cl, CO and an adatom, a finer k-mesh than the energies' moved an energy of adsorption by up to 0.01 eV (0.6%), a wider cell (where the site was the same) by 0.007 eV (0.3%), and more held layers by 0.02 eV (1.1%), where the percentages are of those energies' mean size. Its low work function can bring the program's warning of density in the vacuum, but 7.5 Å more vacuum moved the energies of HN(CH₃)₂, CH₃ and Br by at most 0.001 eV (0.1% of their binding).", "method": "Plane-wave PAW DFT in our DFT code. rev-vdW-DF2 made the structures and vibrations, from starts that learned potentials proposed, and r²SCAN+rVV10, optB88-vdW and RPBE are single points on those structures. optB88-vdW is close kin to rev-vdW-DF2, so their agreement shows little, and RPBE has no dispersion, so it binds large fragments too weakly. A star marks what is adsorbed. Each fragment is alone in its cell on a clean face, where a film that grows is crowded and rough. Energies are electronic, with no zero-point energy unless they say so. The slab is Sc32Si32, with its lowest 32 atoms held, in a cell of 1.16 nm² by 22.5 Å, with a dipole correction. Its k-mesh is 2×2 shifted for structures and 3×3 for energies, which are extrapolated from a Gaussian smearing of 0.2 eV. Each energy had a search for lower electronic states. rev-vdW-DF2's also tested for a magnet, and the other methods have spin only where it found one. Wavenumbers are with the slab held still, so by the reduced mass the stretch of a bond to one of its atoms is too low, by up to about half where that atom is much the lighter. Reactants and products are each at their lowest found, and apart, from runs that aren't among those timed here. Atoms count as bonded within 1.22 times the sum of their covalent radii plus 0.1 Å, and hollows of different stacking aren't told apart.", "search": "The learned potential PET-MAD began 18 scans and 40 guesses with the bonds half made, and refined the lowest, which it also tried at 24 other places. Another learned potential climbed from 32 copies of the lowest tops. DFT tried 2 of the lowest paths, and a lower one may exist. Moves between sites and conformers are taken to be faster than the step. One calculator jumped between all these structures, which is the likely cause of any warning on its trajectory's energy.", "known_errors": ["Against 15 barriers of small molecules on Ru, Rh, Ir and NiAl, derived from measurements (three are those of functionals that match molecular beams, one of them RPBE), the mean absolute error was 0.41 eV (46% of the mean size) in rev-vdW-DF2, 0.50 (55%) in r²SCAN+rVV10, 0.35 (39%) in optB88-vdW and 0.16 (18%) in RPBE. On average rev-vdW-DF2 put the 7 from the gas 0.56 eV (77%) too low, the 5 splittings on the surface 0.29 eV (31%) too low and the 3 recombinations 0.28 eV (22%) too high. In rev-vdW-DF2, 29 differences between them of over 0.2 eV (0.87 on average) were 58% off, and 86% had the right sign. So rev-vdW-DF2 missed our pass mark (0.2 eV and 25%, with differences under 50% off and 85% right in sign). RPBE met it. Trends between faces are barely tested. No measured case had a halogen, a precursor or a large ligand, or was on Mo or a silicide.", "A random 162 steps were searched again on PET-MAD alone, about three times as hard and from another seed. In rev-vdW-DF2 its top was over 0.1 eV lower (about 14% of a typical barrier) in 24, and that much higher in 11. Only 10 of the lower ones were converged saddles that lead to the products, and those were at most 0.5 eV lower.", "As a test of the program alone, VASP made r²SCAN+rVV10 single points on the same structures for 1099 steps of smaller fragments without spin. Its barriers differed from our DFT code's by a mean 0.004 eV (0.6% of their mean size), and by at most 0.03."], "outcome": "The top is a saddle that was converged on DFT's forces, with a negative curvature along its mode. DFT relaxations from its two sides gave the structures before and after it. Those could stop at 0.05 eV/Å, so either may be a shelf and no true minimum.", "top_above_the_reactants_eV": {"rev-vdW-DF2": 0.67, "r²SCAN+rVV10": 0.74, "optB88-vdW": 0.67, "RPBE": 0.53, "range": "0.21 eV, 32% of their mean size (0.07 eV without RPBE)"}, "reaction_energy_eV": {"rev-vdW-DF2": 0.04, "r²SCAN+rVV10": 0.08, "optB88-vdW": 0.0, "RPBE": -0.11, "range": "0.19 eV, of values near zero (0.08 eV without RPBE)", "signs": "differ, but only by RPBE's"}, "rates": {"about": "By transition-state theory, at kT/h over the highest in free energy of the top and the two sides, with no tunnelling, diffusion or count of equivalent paths. Where two fragments meet, a constant is per site, and is to be multiplied by both coverages. The adsorbate's atoms vibrate harmonically on a rigid slab, with imaginary modes and those under 50 cm⁻¹ raised to that, which understates the entropy of what is loosely bound.", "°C": [200, 300, 400], "forward": {"rev-vdW-DF2_zero_point_change_to_the_top_eV": -0.15, "rev-vdW-DF2_prefactor_over_the_top_at_300_°C_per_s": "1.7e+13", "log10_rate_constant_per_s": {"rev-vdW-DF2": [7.5, 8.6, 9.4], "r²SCAN+rVV10": [6.8, 8.0, 8.8], "optB88-vdW": [7.5, 8.6, 9.4], "RPBE": [9.1, 9.9, 10.4], "range": [2.3, 1.9, 1.6], "range_without_RPBE": [0.7, 0.6, 0.6]}}, "backward": {"rev-vdW-DF2_zero_point_change_to_the_top_eV": -0.04, "rev-vdW-DF2_prefactor_over_the_top_at_300_°C_per_s": "7.6e+12", "log10_rate_constant_per_s": {"rev-vdW-DF2": [6.5, 7.6, 8.5], "r²SCAN+rVV10": [6.1, 7.3, 8.2], "optB88-vdW": [6.0, 7.2, 8.1], "RPBE": [6.3, 7.5, 8.4], "range": [0.5, 0.4, 0.4], "range_without_RPBE": [0.5, 0.4, 0.4]}}}, "in_rev-vdW-DF2": {"apart": {"HCO*": "C to 2 Sc and 1 Si; O to 2 Sc", "CO*": "C to 2 Sc; O to 1 Sc", "H*": "H to 2 Sc"}, "along_the_path": {"before": {"eV_against_the_top_on_the_structures_mesh": -0.29, "parting_C1–H2_Å": 1.18, "bonded": "C to 2 Sc; H to 1 Sc; O to 1 Sc"}, "top": {"eV_against_the_top_on_the_structures_mesh": 0.0, "parting_C1–H2_Å": 1.66, "bonded": "C to 2 Sc; H to 1 Sc; O to 1 Sc"}, "after": {"eV_against_the_top_on_the_structures_mesh": -0.39, "parting_C1–H2_Å": 2.81, "bonded": "C to 2 Sc; H to 2 Sc; O to 1 Sc"}}, "at_the_top": {"bonds_to_the_slab_Å": {"C1–Sc(s)": [2.12, 2.49], "H2–Sc(s)": [2.0], "O3–Sc(s)": [2.2]}, "own_bonds_Å": {"C1–O3": 1.24}, "bader_charge_e": -1.23, "bader_charges_e": {"C1": 0.34, "H2": -0.35, "O3": -1.22}, "work_function_eV": {"clean": 2.93, "with_it": 3.43}, "d_band_centre_of_the_bonded_atoms_when_clean_eV": 1.38, "largest_move_of_a_slab_atom_Å": 0.23, "wavenumbers_cm-1": "753i 106 233 339 387 465 563 1158 1488", "structure_Å": "C1 0.00 0.00 1.52; H2 -0.17 -1.65 1.47; O3 -0.84 0.67 2.13; Sc(s) -1.48 1.49 0.18; Sc(s) 1.22 -1.07 0.17"}}, "run_times": ["a search for a fragment's poses with the learned potential PET-MAD (67 atoms): 133 s on 16 vCPUs (AMD EPYC).", "a search for a step's saddles with the learned potential PET-MAD (67 atoms): 375 s on 16 vCPUs (AMD EPYC).", "rev-vdW-DF2 search for a saddle and its ends in our DFT code, with the learned potential PET-MAD choosing the steps (67 atoms): 307 s on 16 vCPUs (AMD EPYC).", "rev-vdW-DF2 relaxation of a slab in our DFT code (64 atoms): 66 s on 16 vCPUs (Intel Xeon).", "rev-vdW-DF2 single point on a slab in our DFT code, with a search for lower electronic states, 3 runs (64 to 67 atoms): 38 to 219 s each on 16 vCPUs (AMD EPYC, Intel Xeon).", "r²SCAN+rVV10 single point on a slab in our DFT code, with a search for lower electronic states, 2 runs (64 to 67 atoms): 135 to 267 s each on 16 vCPUs (AMD EPYC, Intel Xeon).", "optB88-vdW single point on a slab in our DFT code, with a search for lower electronic states, 2 runs (64 to 67 atoms): 47 to 84 s each on 16 vCPUs (AMD EPYC).", "RPBE single point on a slab in our DFT code, with a search for lower electronic states, 2 runs (64 to 67 atoms): 31 to 60 s each on 16 vCPUs (Intel Xeon).", "searches for saddles and their ends with a learned potential, and not DFT (67 atoms): 18 s on one shared H100.", "rev-vdW-DF2 force constants of an adsorbate by finite differences in our DFT code (67 atoms): 240 s on 16 vCPUs (AMD EPYC)."]}